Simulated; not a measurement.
{"formula": "Cu3CrSe4", "space_group": "P-43m", "property": "band gap", "method": {"name": "HSE06, without phonons or spin–orbit coupling", "program": "dft", "known_error": "In our tests HSE06 and r²SCAN disagreed on which magnets are half-metals, as on Co₂MnSi and Co₂FeSi, and we have no test of one spin's gap against measurement."}, "notes": ["HSE06 exaggerates a metal's splitting of the spins, and can make a half-metal of one that really has no such gap, or no moments.", "The calculation keeps the crystal's symmetry, so it could miss a gap that needs orbitals or charges to order, or atoms to pair.", "The remaining notes are on the crystal's structure and ground state.", "Without a U, r²SCAN can turn an insulating sulfide or selenide with moments into a metal, as r²SCAN did GaV₄S₈ in our tests, though most such metals had no gap in HSE06 either.", "r²SCAN can give a metal moments that are too large, or that the real one lacks, and can choose the wrong order."], "structure": {"cell": {"a": 5.595}, "sites": [["Cu", "3c", 0, 0.5, 0.5], ["Cr", "1b", 0.5, 0.5, 0.5], ["Se", "4e", 0.2587, 0.2587, 0.2587]], "relaxed_in": "r²SCAN", "starting_structure": "a calculated one, made by putting other elements into a structure from the Materials Project or the Crystallography Open Database and relaxing it with the learned potential PET-OMat"}, "values": {"band_gap_eV": 0.0, "gap_of_one_spin_eV": 2.93}, "ground_state": {"method": "r²SCAN", "program": "dft", "energy_above_hull_meV_per_atom": 45, "band_gap_eV": 0.0, "magnetic_order": "ferromagnetic"}, "notes_on_the_results": {"notes": ["It is a half-metal in HSE06: the minority spin has a gap of 2.93 eV, with the Fermi level about 0.2 eV above the gap's lower edge.", "In r²SCAN it is a half-metal too."]}, "run_times": {"this_property": ["HSE06 single point with band energies, 2 runs (8 atoms, 5×5×5 k-mesh, bands at 6 k-points, spin-polarised): 4.0 to 4.3 min each on 16 vCPUs (AMD EPYC).", "PBEsol+U single point, 4 runs (8 atoms, 3×3×3 k-mesh, spin-polarised): 5 to 10 s each on 4 vCPUs (AMD EPYC), summing to 31 s.", "PBEsol+U search for the lowest filling of the orbitals (8 atoms, 3×3×3 k-mesh, spin-polarised, light settings): 6 s on 4 vCPUs (AMD EPYC).", "Together these used 2.3 vCPU-hours."]}}